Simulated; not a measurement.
{"formula": "C12H22O6Zn", "space_group": "P-1", "property": "Bader charges", "method": {"name": "r²SCAN+rVV10, with Bader's analysis of the density", "program": "our DFT code", "known_error": "In our tests on over 100 crystals, our DFT code's and VASP's mean charges of an element differed by 0.01 e in the median, and by about 0.3 e at most, in perchlorates, where our DFT code's match a calculation with all the electrons."}, "notes": ["Sites are numbered by element in the order of the structure's list, and are given only where an element's atoms differ by 0.05 e or more.", "A Bader charge is not an oxidation state: in a salt it's usually smaller, and in an alloy it also counts how the atoms share the space.", "Our own script averages the atoms' charges, and gives any maximum of the density on a bond between two like atoms of a non-metal or metalloid to those atoms.", "The remaining notes are on the crystal's structure and ground state.", "In a crystal of molecules, the gap in r²SCAN+rVV10 was typically 35 to 45% narrower than by G₀W₀ in our tests."], "structure": {"cell": {"a": 5.266, "b": 7.149, "c": 10.279, "alpha": 69.46, "beta": 81.49, "gamma": 76.5}, "sites": [["Zn", "1a", 0, 0, 0], ["H", "2i", 0.0165, 0.4728, 0.8628], ["H", "2i", 0.162, 0.7075, 0.5188], ["H", "2i", 0.1798, 0.0343, 0.5633], ["H", "2i", 0.2832, 0.5103, 0.931], ["H", "2i", 0.2584, 0.5336, 0.4238], ["H", "2i", 0.2517, 0.1591, 0.2913], ["H", "2i", 0.3434, 0.3688, 0.8129], ["H", "2i", 0.3707, 0.1676, 0.0483], ["H", "2i", 0.4002, 0.3725, 0.2266], ["H", "2i", 0.4393, 0.7237, 0.3954], ["H", "2i", 0.4471, 0.2048, 0.4], ["C", "2i", 0.0761, 0.8292, 0.3002], ["C", "2i", 0.1473, 0.0358, 0.6693], ["C", "2i", 0.212, 0.4034, 0.8979], ["C", "2i", 0.2413, 0.6914, 0.4182], ["C", "2i", 0.337, 0.9099, 0.7611], ["C", "2i", 0.4282, 0.2135, 0.2939], ["O", "2i", 0.153, 0.8118, 0.1819], ["O", "2i", 0.1943, 0.2221, 1.0131], ["O", "2i", 0.3302, 0.8946, 0.8888]], "relaxed_in": "r²SCAN+rVV10", "starting_structure": "a measured one from the Crystallography Open Database"}, "values": {"mean_charges_e": {"Zn": 1.45, "H": 0.09, "C": 0.33, "O": -1.22}, "charges_of_unlike_sites_e": {"H1": 0.04, "H2": 0.02, "H3": 0.02, "H4": 0.03, "H5": 0.04, "H6": 0.06, "H7": 0.03, "H8": 0.64, "H9": 0.06, "H10": 0.04, "H11": 0.02, "C1": 0.86, "C2": -0.08, "C3": 0.47, "C4": -0.05, "C5": 0.82, "C6": -0.06}, "mean_basin_volumes_Å3": {"Zn": 8.7, "H": 6.2, "C": 9.5, "O": 14.8}}, "ground_state": {"method": "r²SCAN+rVV10", "program": "our DFT code", "energy_above_hull_meV_per_atom": 138, "magnetic_order": "none"}, "notes_on_the_results": {"notes": ["The remaining notes are on the crystal's structure and ground state.", "Its volume ends 6% smaller than in the measured structure from which it began. The calculation leaves out thermal and zero-point expansion."]}, "run_times": {"this_property": ["Our DFT code, r²SCAN+rVV10 single point with Bader charges (41 atoms, 120 k-points): 19 s on 16 vCPUs (AMD EPYC)."]}}